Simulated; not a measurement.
{"formula": "YCrS3", "space_group": "Pnma", "property": "phonon spectrum", "method": {"name": "harmonic phonons by finite displacements in r²SCAN", "program": "The DFT code for the forces and phonopy 4.13 for the interpolation, with our own scripts for the force constants and sums", "known_error": "In our tests of r²SCAN on magnetic insulators, mostly with a U, the highest optical frequency at Γ, without any longitudinal shift, was typically 1% from the measured one and at worst 35% (17 crystals), and the entropy, which lacks the spins' part, up to 22% too low (4)."}, "notes": ["The force constants are from frozen waves at 8 distinct wavevectors, on a superlattice that is at least 12 Å across.", "The LO–TO splitting is from Born charges and ε∞ found by perturbation theory with PBEsol+U, on the crystal as relaxed in PBEsol+U, with a U of 2.8 eV on Cr, so the longitudinal modes and the highest frequency are less sure than the rest.", "The sums over the modes are given whether or not the crystal survives to each temperature, and leave out anharmonicity, thermal expansion and the spins' part.", "An instability between the calculated wavevectors could be missed, as could a weak one to a uniform strain.", "The Debye temperature is that of a Debye spectrum with the same mean frequency, and can lie far from the usual one, which rests on the sound waves.", "The dispersion's lines are in the reciprocal axes of the conventional cell, and run from Γ up to the wave that doubles the primitive cell. A point with * is interpolated, which is least sure for the lowest branches, and can make a real mode imaginary. At ζ = 0 the longitudinal modes have their shift for that direction.", "Wavevectors q are in the reciprocal axes of the conventional cell.", "The remaining notes are on the crystal's structure and ground state.", "r²SCAN can choose the wrong magnetic order, or give one to a crystal that really has none."], "caution": "The crystal's structure or ground state is in some doubt; see the notes after the results.", "values": {"has_imaginary_modes": false, "highest_frequency_cm-1": 359, "optical_frequencies_at_gamma_cm-1": [44, 91, 105, 106, 106, 110, 112, 123, 127, 130, 137, 144, 146, 154, 155, 170, 183, 184, 186, 191, 192, 203, 204, 206, 206, 213, 222, 225, 228, 236, 240, 242, 256, 262, 276, 285, 287, 289, 290, 290, 291, 293, 298, 298, 298, 304, 313, 318, 318, 322, 322, 324, 327, 330, 335, 336, 349], "frequencies_at_zone_boundary_cm-1": {"q = (0, 1/2, 0)": [48, 48, 65, 65, 85, 85, 94, 94, 114, 114, 118, 118, 144, 144, 148, 148, 161, 161, 165, 165, 189, 189, 200, 200, 208, 208, 209, 209, 218, 218, 238, 238, 241, 241, 242, 242, 250, 250, 288, 288, 290, 290, 293, 293, 296, 296, 304, 304, 311, 311, 312, 312, 319, 319, 324, 324, 351, 351, 355, 355], "q = (0, 0, 1/2)": [63, 63, 77, 77, 84, 84, 90, 90, 109, 109, 127, 127, 146, 146, 158, 158, 166, 166, 179, 179, 188, 188, 189, 189, 199, 199, 204, 204, 210, 210, 223, 223, 232, 232, 258, 258, 261, 261, 276, 276, 280, 280, 296, 296, 297, 297, 302, 302, 303, 303, 324, 324, 325, 325, 330, 330, 349, 349, 355, 355], "q = (1/2, 1/2, 0)": [67, 67, 67, 67, 98, 98, 98, 98, 118, 118, 118, 118, 160, 160, 160, 160, 176, 176, 176, 176, 182, 182, 182, 182, 190, 190, 190, 190, 223, 223, 223, 223, 240, 240, 240, 240, 273, 273, 273, 273, 289, 289, 289, 289, 305, 305, 305, 305, 311, 311, 311, 311, 325, 325, 325, 325, 359, 359, 359, 359], "q = (1/2, 0, 0)": [69, 69, 82, 82, 91, 91, 107, 107, 111, 111, 120, 120, 125, 125, 165, 165, 169, 169, 171, 171, 175, 175, 182, 182, 186, 186, 211, 211, 220, 220, 221, 221, 231, 231, 266, 266, 266, 266, 280, 280, 282, 282, 299, 299, 299, 299, 305, 305, 312, 312, 322, 322, 323, 323, 328, 328, 346, 346, 354, 354], "q = (1/2, 0, 1/2)": [71, 71, 79, 79, 88, 88, 91, 91, 108, 108, 127, 127, 133, 133, 142, 142, 147, 147, 163, 163, 183, 183, 193, 193, 201, 201, 222, 222, 226, 226, 228, 228, 232, 232, 252, 252, 268, 268, 269, 269, 293, 293, 293, 293, 293, 293, 301, 301, 312, 312, 320, 320, 327, 327, 336, 336, 339, 339, 340, 340], "q = (0, 1/2, 1/2)": [72, 72, 80, 80, 94, 94, 97, 97, 101, 101, 113, 113, 166, 166, 167, 167, 170, 170, 176, 176, 181, 181, 191, 191, 193, 193, 207, 207, 211, 211, 219, 219, 235, 235, 243, 243, 262, 262, 268, 268, 288, 288, 296, 296, 298, 298, 303, 303, 308, 308, 314, 314, 326, 326, 339, 339, 355, 355, 355, 355], "q = (1/2, 1/2, 1/2)": [77, 77, 77, 77, 88, 88, 88, 88, 114, 114, 114, 114, 144, 144, 144, 144, 167, 167, 167, 167, 190, 190, 190, 190, 206, 206, 206, 206, 224, 224, 224, 224, 242, 242, 242, 242, 262, 262, 262, 262, 294, 294, 294, 294, 299, 299, 299, 299, 313, 313, 313, 313, 328, 328, 328, 328, 351, 351, 351, 351]}, "dispersion_cm-1": {"(ζ, 0, 0)": {"ζ = 0": [0, 0, 0, 44, 91, 105, 106, 106, 110, 112, 123, 127, 130, 137, 144, 146, 155, 155, 170, 183, 184, 187, 191, 192, 203, 204, 206, 206, 215, 224, 225, 228, 236, 240, 242, 262, 269, 276, 285, 287, 289, 290, 290, 293, 298, 299, 299, 304, 308, 313, 318, 318, 322, 324, 327, 329, 335, 336, 349, 349], "ζ = 1/4*": [45, 46, 54, 78, 92, 95, 100, 107, 108, 114, 119, 132, 134, 141, 142, 145, 149, 155, 172, 179, 182, 184, 192, 193, 199, 206, 211, 211, 211, 212, 223, 226, 231, 234, 251, 263, 271, 273, 279, 282, 283, 291, 294, 296, 299, 301, 302, 304, 306, 314, 319, 322, 323, 324, 327, 328, 338, 346, 350, 351], "ζ = 1/2": [69, 69, 82, 82, 91, 91, 107, 107, 111, 111, 120, 120, 125, 125, 165, 165, 169, 169, 171, 171, 175, 175, 182, 182, 186, 186, 211, 211, 220, 220, 221, 221, 231, 231, 266, 266, 266, 266, 280, 280, 282, 282, 299, 299, 299, 299, 305, 305, 312, 312, 322, 322, 323, 323, 328, 328, 346, 346, 354, 354]}, "(0, ζ, 0)": {"ζ = 0": [0, 0, 0, 44, 91, 105, 106, 106, 110, 112, 123, 127, 132, 137, 146, 148, 154, 155, 170, 184, 186, 191, 192, 201, 203, 204, 206, 206, 213, 222, 228, 236, 237, 240, 242, 256, 262, 276, 285, 287, 289, 290, 290, 291, 293, 299, 299, 300, 304, 313, 318, 318, 322, 324, 327, 330, 335, 336, 344, 349], "ζ = 1/4*": [26, 34, 52, 54, 86, 92, 93, 108, 111, 115, 117, 126, 139, 140, 146, 153, 154, 161, 171, 172, 177, 194, 200, 203, 205, 206, 206, 209, 212, 221, 230, 238, 238, 239, 243, 251, 258, 260, 287, 288, 288, 290, 291, 295, 296, 297, 299, 304, 306, 313, 314, 316, 318, 324, 324, 325, 343, 348, 349, 351], "ζ = 1/2": [48, 48, 65, 65, 85, 85, 94, 94, 114, 114, 118, 118, 144, 144, 148, 148, 161, 161, 165, 165, 189, 189, 200, 200, 208, 208, 209, 209, 218, 218, 238, 238, 241, 241, 242, 242, 250, 250, 288, 288, 290, 290, 293, 293, 296, 296, 304, 304, 311, 311, 312, 312, 319, 319, 324, 324, 351, 351, 355, 355]}, "(0, 0, ζ)": {"ζ = 0": [0, 0, 0, 44, 91, 105, 106, 106, 112, 114, 123, 127, 130, 142, 144, 146, 154, 155, 170, 183, 186, 191, 192, 195, 203, 204, 206, 213, 217, 222, 225, 228, 236, 240, 242, 256, 262, 276, 285, 287, 289, 290, 290, 291, 293, 298, 299, 302, 304, 313, 318, 320, 322, 322, 324, 330, 335, 336, 347, 349], "ζ = 1/4*": [34, 49, 65, 74, 79, 88, 101, 105, 105, 111, 115, 137, 141, 141, 145, 150, 156, 165, 167, 181, 183, 194, 195, 199, 199, 204, 211, 212, 214, 216, 222, 222, 234, 236, 244, 257, 263, 273, 276, 278, 280, 288, 291, 295, 297, 297, 299, 303, 307, 309, 320, 323, 323, 324, 325, 330, 342, 347, 351, 351], "ζ = 1/2": [63, 63, 77, 77, 84, 84, 90, 90, 109, 109, 127, 127, 146, 146, 158, 158, 166, 166, 179, 179, 188, 188, 189, 189, 199, 199, 204, 204, 210, 210, 223, 223, 232, 232, 258, 258, 261, 261, 276, 276, 280, 280, 296, 296, 297, 297, 302, 302, 303, 303, 324, 324, 325, 325, 330, 330, 349, 349, 355, 355]}}, "density_of_states": {"bin_width_cm-1": 20, "percent_of_modes": [0, 0, 1, 5, 6, 6, 3, 6, 7, 7, 8, 7, 4, 5, 10, 11, 7, 7]}, "mean_frequency_cm-1": 220, "mean_frequency_by_element_cm-1": {"Y": 138, "Cr": 217, "S": 248}, "debye_temperature_of_the_mean_frequency_K": 422, "widest_gap_cm-1": 0, "zero_point_energy_meV_per_atom": 40.9, "vibrational_free_energy_meV_per_atom": {"50 K": 41, "100 K": 38, "200 K": 25, "298 K": 1, "600 K": -113, "1000 K": -322}, "vibrational_entropy_J_per_K_mol_atoms": {"50 K": 1.9, "100 K": 7.4, "200 K": 18.7, "298 K": 27.3, "600 K": 43.7, "1000 K": 56.3}, "isochoric_heat_capacity_J_per_K_mol_atoms": {"50 K": 4.3, "100 K": 12.1, "200 K": 20.0, "298 K": 22.5, "600 K": 24.3, "1000 K": 24.7}, "isochoric_specific_heat_at_298_K_J_per_g_K": 0.474, "mean_on_site_force_constant_N_per_m": {"Y": 125, "Cr": 161, "S": 128}, "rms_displacement_along_one_axis_at_298_K_Å": {"Y": 0.09, "Cr": 0.075, "S": 0.086}, "rms_displacement_along_one_axis_at_0_K_Å": {"Y": 0.041, "Cr": 0.042, "S": 0.05}, "rms_displacement_by_axis_at_298_K_Å": {"Y": {"a": 0.076, "b": 0.099, "c": 0.093}, "Cr": {"a": 0.074, "b": 0.075, "c": 0.077}, "S": {"a": 0.083, "b": 0.089, "c": 0.086}}}, "structure": {"cell": {"a": 6.785, "b": 9.063, "c": 6.201}, "sites": [["Y", "4c", 0.1023, 0.25, 0.4594], ["Cr", "4a", 0, 0, 0], ["S", "4c", 0.4679, 0.25, 0.6268], ["S", "8d", 0.1876, 0.5582, 0.6778]], "relaxed_in": "r²SCAN", "starting_structure": "a calculated one from the Alexandria database"}, "ground_state": {"method": "r²SCAN", "program": "dft", "energy_above_hull_meV_per_atom": 19, "magnetic_order": "ferromagnetic", "kind_of_order_is_decided_in_this_method": false}, "notes_on_the_results": {"notes": ["The optical frequencies at Γ are without the shift of the longitudinal modes, which takes none above the highest.", "The zone's boundary is listed only where a wave doubles the cell. The softest mode there has 43% of its kinetic energy on Y, 39% on S and 18% on Cr, and moves the atoms mostly along c.", "The spectrum has no gap wider than 6 cm⁻¹.", "The forces are those of its calculated ferromagnetic order at 0 K.", "The remaining notes are on the crystal's structure and ground state.", "The magnetic order is undecided, since the lowest states are too close to rank with confidence.", "The gap depends on the order: in r²SCAN and on the same k-points, another state, with opposed spins and no net moment, has a gap that is 0.23 eV wider.", "Without a U, the gap in r²SCAN of a compound with moments on an open d shell can be several times too narrow."]}, "run_times": {"this_property": ["r²SCAN single point, 81 runs (spin-polarised): from 36 s (20 atoms, 192 k-points) to 4.4 min (40 atoms, 96 k-points) on 16 vCPUs (AMD EPYC), summing to 3.6 h.", "PBEsol+U single point, 13 runs (20 atoms, spin-polarised): from 11 s (3×3×3 k-mesh, light settings) to 31 s (96 k-points) on 4 vCPUs (AMD EPYC), summing to 3.6 min.", "PBEsol+U single point (20 atoms, 128 k-points, spin-polarised): 16 s on 16 vCPUs (AMD EPYC).", "PBEsol+U search for the lowest filling of the orbitals, 2 runs (20 atoms, 8 k-points, spin-polarised, light settings): 9 to 11 s each on 4 vCPUs (AMD EPYC).", "PBEsol+U relaxation (20 atoms, 72 k-points, spin-polarised, 5 steps): 17 s on 16 vCPUs (AMD EPYC).", "PBEsol+U single point with band energies, 3 runs (20 atoms, 96 k-points, spin-polarised): from 11 s (bands at 6 k-points) to 27 s (bands at 89 k-points) on 16 vCPUs (AMD EPYC), summing to 51 s.", "PBEsol+U DFPT permittivity and Born charges with their ground state (20 atoms, 96 k-points, 432-point k-mesh for the density and further k-points of its own for the field's response, spin-polarised): 2.3 min on 32 vCPUs (Intel Xeon).", "phonopy, phonon spectrum and thermal properties from given force constants (20 atoms): 4 s on 4 vCPUs (AMD EPYC).", "phonopy, phonon density of states from given force constants (20 atoms): 2 s on 4 vCPUs (AMD EPYC).", "phonopy, phonon dispersion from given force constants (20 atoms): 2 s on 4 vCPUs (AMD EPYC).", "Together these used 59 vCPU-hours."]}}